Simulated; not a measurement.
{"formula": "SrCd2As2", "space_group": "P-3m1", "property": "Seebeck coefficient against doping and temperature", "of": {"carriers": "holes"}, "method": {"name": "Boltzmann equation at a constant relaxation time, on r²SCAN's bands with spin–orbit coupling and without rVV10", "program": "The DFT code and BoltzTraP2 26.3.1", "known_error": "In our tests on 18 doped crystals with gaps under 1 eV in r²SCAN, it missed 76 measured coefficients by 24 μV/K in the median, and nine in ten by under 100."}, "notes": ["BoltzTraP2 interpolated the bands from 105 k-points that symmetry leaves distinct, and misses further points near the edges by about 5 meV.", "Each mass is that of one parabolic band with as many holes and the same conductivity or Seebeck coefficient. Those are of the holes alone, and count the undoped crystal's own among them.", "The values without an axis are for grains of all orientations side by side.", "While one sign of carrier conducts, the coefficient depends on how the relaxation time changes with energy, and not on its length. The second set of values has scattering in proportion to the density of states, which in doped crystals missed measurements by more, nearly always falling short, and sometimes had the wrong sign.", "Doping only moves the Fermi level in the static crystal's bands, which is crude at 10²¹ per cm³. Phonon drag and polarons are left out, and whether the crystal can be so doped or so heated isn't calculated."], "caution": "Some of these results are doubtful; see the notes after them.", "structure": {"cell": {"a": 4.454, "c": 7.401}, "sites": [["Sr", "1a", 0, 0, 0], ["Cd", "2d", "1/3", "2/3", 0.3682], ["As", "2d", "1/3", "2/3", 0.7499]], "relaxed_in": "r²SCAN+rVV10", "starting_structure": "a calculated one from the Materials Project"}, "values": {"net_doping_per_cm3": [1e+18, 1e+19, 1e+20, 1e+21], "seebeck_coefficient_microvolt_per_K": {"300 K": [359, 201, 98, 35], "600 K": [520, 332, 172, 68], "900 K": [245, 404, 229, 97]}, "seebeck_coefficient_with_scattering_by_density_of_states_microvolt_per_K": {"300 K": [237, 79, 48, 13], "600 K": [373, 200, 87, 26], "900 K": [-208, 253, 130, 41]}, "seebeck_coefficient_by_axis_microvolt_per_K": {"a": {"300 K": [344, 185, 94, 36], "600 K": [506, 320, 167, 69], "900 K": [155, 394, 226, 99]}, "c": {"300 K": [428, 252, 108, 33], "600 K": [556, 362, 181, 65], "900 K": [526, 423, 235, 94]}}, "conductivity_over_relaxation_time_1e18_per_ohm_m_s": {"300 K": [0.074, 0.63, 5.1, 44], "600 K": [0.056, 0.54, 5.0, 43], "900 K": [0.079, 0.5, 4.8, 42]}, "conductivity_over_relaxation_time_by_axis_1e18_per_ohm_m_s": {"a": {"300 K": [0.091, 0.73, 5.2, 44], "600 K": [0.06, 0.58, 5.0, 43], "900 K": [0.09, 0.52, 4.8, 42]}, "c": {"300 K": [0.042, 0.43, 5.0, 44], "600 K": [0.047, 0.47, 4.9, 44], "900 K": [0.058, 0.48, 4.8, 43]}}, "undoped_seebeck_coefficient_microvolt_per_K": {"600 K": -385, "900 K": -267}, "undoped_seebeck_coefficient_with_scattering_by_density_of_states_microvolt_per_K": {"600 K": -521, "900 K": -357}, "undoped_seebeck_coefficient_by_axis_microvolt_per_K": {"a": {"600 K": -452, "900 K": -333}, "c": {"600 K": 94, "900 K": 228}}, "undoped_conductivity_over_relaxation_time_1e18_per_ohm_m_s": {"600 K": 0.005, "900 K": 0.086}, "undoped_conductivity_over_relaxation_time_by_axis_1e18_per_ohm_m_s": {"a": {"600 K": 0.0066, "900 K": 0.11}, "c": {"600 K": 0.0018, "900 K": 0.03}}, "undoped_carriers_of_each_sign_per_cm3": {"600 K": 1.8e+16, "900 K": 3.8e+17}, "fermi_level_below_the_valence_band_top_eV": {"300 K": [-0.04, 0.03, 0.15, 0.43], "600 K": [-0.16, -0.03, 0.12, 0.42], "900 K": [-0.3, -0.13, 0.08, 0.4]}, "conductivity_mass_in_electron_masses": {"300 K": [0.38, 0.45, 0.55, 0.64], "600 K": [0.51, 0.52, 0.56, 0.65], "900 K": [0.56, 0.56, 0.59, 0.66]}, "seebeck_mass_in_electron_masses": {"300 K": [0.35, 0.45, 0.76, 1.2], "600 K": [0.63, 0.66, 0.81, 1.2], "900 K": [0.79, 0.81, 0.89, 1.2]}, "highest_power_factor_over_relaxation_time_1e10_W_per_m_K2_s": {"300 K": 5.4, "600 K": 20, "900 K": 40}, "doping_at_that_power_factor_per_cm3": {"300 K": 8e+20, "600 K": 1e+21, "900 K": 1e+21}, "seebeck_coefficient_at_that_power_factor_microvolt_per_K": {"300 K": 38, "600 K": 68, "900 K": 97}, "with_a_coefficient_of_at_least_100_microvolt_per_K": {"highest_power_factor_over_relaxation_time_1e10_W_per_m_K2_s": {"300 K": 5.0, "600 K": 18, "900 K": 40}, "doping_at_that_power_factor_per_cm3": {"300 K": 1e+20, "600 K": 4e+20, "900 K": 9e+20}, "seebeck_coefficient_at_that_power_factor_microvolt_per_K": {"300 K": 100, "600 K": 101, "900 K": 101}}, "gap_of_these_bands_eV": 0.63}, "ground_state": {"method": "r²SCAN+rVV10", "program": "dft", "energy_above_hull_meV_per_atom": 0, "magnetic_order": "none"}, "notes_on_the_results": {"notes": ["The undoped crystal's own electrons and holes change the coefficient by 10 μV/K or more up to 10¹⁸ per cm³ at 900 K, and the second set's often at heavier doping and lower temperature too. Those values hang on the gap, and on giving electrons and holes the same relaxation time. r²SCAN usually makes a gap too narrow. HSE06 gives these bands a gap of 0.84 eV.", "The bands have a gap of 0.63 eV, against a gap of 0.73 eV without spin–orbit coupling.", "Within 0.3 eV of their top, the valence bands have maxima at Γ (one valley) and at Γ (one valley, 0.09 eV lower).", "The undoped values hang on the gap, and the coefficient above all on the assumption that electrons and holes have the same relaxation time. At 600 K they hold only for a perfect crystal, since a real one's defects can outnumber so few carriers. At 300 K the gap is too wide for the sums to give them.", "The highest power factor is sought among the dopings of 10¹⁷ to 10²¹ per cm³ that give the coefficient the carriers' own sign, and leave the Fermi level within 0.5 eV of the gap. At 600 and 900 K it is still rising at one of those limits. At 300, 600 and 900 K its coefficient is under 100 μV/K in size, so the carriers' own conduction of heat would leave a poor thermoelectric.", "The remaining notes are on the crystal's structure and ground state.", "At its size, the gap in r²SCAN+rVV10 is typically 20 to 40% too narrow, by our tests, and can be under half the real one."]}, "run_times": {"this_property": ["r²SCAN single point, 2 runs (5 atoms): 4 s (75 k-points) and 8 s (375 k-points) on 4 vCPUs (AMD EPYC).", "r²SCAN single point with band energies, 2 runs (5 atoms, 240 k-points): 6 s (bands at 3 k-points) and 12 s (bands at 139 k-points) on 4 vCPUs (AMD EPYC).", "r²SCAN+SOC single point with band energies, 2 runs (5 atoms, 196 k-points): 8 s (bands at 64 k-points) and 11 s (bands at 44 k-points) on 16 vCPUs (AMD EPYC).", "r²SCAN+SOC single point with band energies, 2 runs (5 atoms, 196 k-points): 16 s (bands at 16 k-points) and 16 s (bands at 9 k-points) on 4 vCPUs (AMD EPYC).", "BoltzTraP2, band interpolation and Boltzmann transport (5 atoms, 6 bands, 105 irreducible k-points): 13 s on 4 vCPUs (AMD EPYC).", "BoltzTraP2, band interpolation and search for valleys (5 atoms, 6 bands, 105 irreducible k-points): 12 s on 4 vCPUs (AMD EPYC).", "Together these used 11 vCPU-minutes."]}}